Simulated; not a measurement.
{"formula": "RbSnICl2", "space_group": "P2_1/m", "property": "Bader charges", "method": {"name": "r²SCAN+rVV10, with Bader's analysis of the density", "program": "our DFT code", "known_error": "In our tests on over 100 crystals, our DFT code's and VASP's mean charges of an element differed by 0.01 e in the median, and by about 0.3 e at most, in perchlorates, where our DFT code's match a calculation with all the electrons."}, "notes": ["A Bader charge is not an oxidation state: in a salt it's usually smaller, and in an alloy it also counts how the atoms share the space.", "Our own script averages the atoms' charges, and gives any maximum of the density on a bond between two like atoms of a non-metal or metalloid to those atoms.", "The values leave out spin–orbit coupling.", "The remaining notes are on the crystal's structure and ground state.", "The gap of a halide in r²SCAN+rVV10 is typically 25 to 35% too narrow, by our tests.", "With spin–orbit coupling a gap in r²SCAN+rVV10 is usually too narrow, so it needn't be nearer the real one than the gap without."], "values": {"mean_charges_e": {"Rb": 0.86, "Sn": 1.12, "I": -0.6, "Cl": -0.69}, "mean_basin_volumes_Å3": {"Rb": 28.5, "Sn": 27.0, "I": 49.5, "Cl": 34.2}}, "structure": {"cell": {"a": 6.266, "b": 7.057, "c": 8.088, "beta": 103.19}, "sites": [["Rb", "2e", 0.1852, 0.25, 0.3248], ["Sn", "2e", 0.3659, 0.25, 0.8881], ["I", "2e", 0.8394, 0.25, 0.8692], ["Cl", "4f", 0.2963, -0.007, 0.6717]], "relaxed_in": "r²SCAN+rVV10", "starting_structure": "a calculated one, made by putting other elements into a structure from the Materials Project or the Crystallography Open Database and relaxing it with the learned potential PET-OMat"}, "ground_state": {"method": "r²SCAN+rVV10", "program": "our DFT code", "energy_above_hull_meV_per_atom": 15, "magnetic_order": "none"}, "run_times": {"this_property": ["Our DFT code, r²SCAN+rVV10 single point with Bader charges (10 atoms, 120 k-points): 10 s on 16 vCPUs (Intel Xeon)."]}}